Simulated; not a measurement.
{"formula": "Ag6SbAsS6", "space_group": "R3", "property": "lattice thermal conductivity", "of": {"temperature_K": 300}, "method": {"name": "the phonons' Boltzmann equation with three-phonon, four-phonon and isotope scattering, and wave-like tunnelling between branches, on forces from r²SCAN", "program": "The DFT code, phono3py 4.13 and FourPhonon 1.3, with our own scripts for the force constants", "known_error": "In our tests near 300 K, some in PBEsol, crystals that were too anharmonic for this method or had imaginary modes came out at 0.3 to 4 times the measured value."}, "notes": ["Sb and As are ordered here on sites with like surroundings, over which a real sample may mix them at random. The conductivity is the ordered model's. Scattering by disorder is left out, so the disordered alloy's may be several times lower, above all where it mixes unlike masses.", "An element's sites are numbered in the order in which the structure lists them.", "Wavevectors q are in the reciprocal axes of the conventional cell. After ≡ comes the shortest equivalent one.", "The values leave out spin–orbit coupling.", "The remaining notes are on the crystal's structure and ground state.", "r²SCAN puts Cu's and Ag's filled d levels too high, so such a compound's gap is typically 0.6 to 1.1 eV too narrow, and can close."], "caution": "Some of these results are doubtful; see the notes after them.", "structure": {"cell": {"a": 10.862, "c": 9.166}, "sites": [["Ag", "9b", 0.027, 0.6111, 0], ["Ag", "9b", 0.0453, 0.4046, 0.4709], ["Sb", "3a", 0, 0, 0.1154], ["As", "3a", 0, 0, 0.6011], ["S", "9b", 0.2137, 0.1028, 0.4823], ["S", "9b", 0.2098, 0.7704, 0.648]], "relaxed_in": "r²SCAN", "starting_structure": "a calculated one from the Materials Project"}, "values": {"conductivity_W_per_m_K": null}, "ground_state": {"method": "r²SCAN", "program": "dft", "energy_above_hull_meV_per_atom": 7, "magnetic_order": "none"}, "notes_on_the_results": {"notes": ["The conductivity isn't settled, since at 300 K the calculated widths of its phonons are on average 40.5% of their frequencies, counting none as over 100%, and we trust this perturbation theory only up to 8%. Without four-phonon scattering, whose calculated rates are unsure once they are so high, the mean width would be 19.3%. The fitted force constants give no imaginary phonon.", "The solution itself came to 0.27 W/(m K), as a mean over directions. That and the figures below may be far off, and count as no values. In our tests, crystals that were too anharmonic mostly came out at 0.4 to 0.9 times their measured conductivities, but CuI at 4 times. The force constants were fitted to the forces in 100 randomly displaced supercells, with Born charges found by perturbation theory with r²SCAN.", "By direction, the solution came to 0.30 W/(m K) in the plane of a and b, and 0.22 along c.", "The heat capacity is 1.74 MJ/(m³ K). In displacements as large as classical thermal motion's, the cubic forces are 25% of the harmonic ones. The strongest bonds set that figure, which says little of a loosely held atom. Over all the modes, most of which carry little heat, the phonons' widths are on average 40.5% of their frequencies, and would be 19.3% without four-phonon scattering. Four-phonon collisions make 41% of the scattering of those that carry the heat.", "Half of the heat is carried by phonons below 102 cm⁻¹, and nine tenths below 228, in a spectrum that reaches 359 and whose widest gap runs from 147 to 189. Half is carried by free paths of over 0.21 nm, in modes that hold 6.6% of the heat capacity. Half is carried by phonons that are faster than 0.65 km/s, and half by those that live longer than 0.38 ps. These medians follow whichever modes still carry the heat, so more scattering can raise them.", "By frequency, in steps of 50 cm⁻¹ from zero, the shares of the heat are 31, 17, 29, 1, 14 and 3%, with 3% above 300. By branch, counted from the lowest at each wavevector, the first 6 carry 10, 9, 6, 1, 0 and 1%, and the other 36 together 73%.", "These are the 8 modes with the largest shares of the heat on this mesh of 525 wavevectors, each with its number of equivalent wavevectors, its frequency, speed and lifetime, and their joint share: branch 3 at q = (0, 0, 1/7), ×2, 13 cm⁻¹, 2.3 km/s, 2.3 ps, 3.4%; branch 1 at q = (1/5, 0, 1/7), ×6, 10 cm⁻¹, 1.1 km/s, 2.7 ps, 3.1%; branch 1 at q = (1/5, 0, 0), ×6, 8 cm⁻¹, 1.1 km/s, 1.9 ps, 2.7%; branch 2 at q = (1/5, 0, 1/7), ×6, 12 cm⁻¹, 1.3 km/s, 1.3 ps, 1.9%; branch 2 at q = (1/5, 0, 0), ×6, 10 cm⁻¹, 1.3 km/s, 1.0 ps, 1.9%; branch 2 at q = (0, 0, 1/7), ×2, 6 cm⁻¹, 1.2 km/s, 3.0 ps, 1.2%; branch 3 at q = (1/5, 0, 0), ×6, 19 cm⁻¹, 1.8 km/s, 0.22 ps, 0.8%; branch 24 at q = (0, 4/5, 3/7), ×6, 120 cm⁻¹, 1.2 km/s, 0.74 ps, 0.7%. The modes nearest Γ also stand for the longer waves that the mesh misses, so their shares, and those of the lowest frequencies, depend on the mesh. The four-phonon rates are sampled at random, so the lifetime and share of a mode that is scattered mostly that way can be far off.", "It would be 11% higher without four-phonon scattering, the same with one isotope of each element, and the same by relaxation times, which treat every collision as resisting the flow. Tunnelling between modes gives 90% of it, or 0.25 W/(m K), which is left out of the shares of the heat above. In grains of 100 nm, whose walls scatter every phonon, it is 0.27 W/(m K), or 100% as much. That includes 0.25 W/(m K) of tunnelling, which was calculated again with the walls' scattering added to the modes' widths. Of the heat in those grains, tunnelling aside, half is carried below 103 cm⁻¹ and nine tenths below 229, and the lowest three branches carry 24%. With tunnelling, the conductivity within such a grain is 0.30 W/(m K) along a, 0.30 along b and 0.22 along c. Tunnelling isn't calculated again for the mean values without four-phonon scattering and with one isotope of each element, but is held at 0.25 W/(m K).", "By the fitted force constants, the lowest optical mode at Γ is 24 cm⁻¹, moving the atoms mostly perpendicular to c, with 89% of its kinetic energy on Ag (68% on Ag2 and 21% on Ag1); and the lowest mode of the waves that double the cell, at q = (0, 1/2, 1) ≡ (1/2, 1/2, 0), is 19 cm⁻¹, with 90% of its kinetic energy on Ag (52% on Ag2 and 38% on Ag1). Under 40 cm⁻¹ the fit can be off by tens of cm⁻¹, and can hide a weak instability. A mode can be low because its atoms are heavy, so these shares needn't show which atom is held most loosely.", "At 300 K its phonons are strongly damped. Heat then also shifts their frequencies, which is left out, and can change the value by a third or more.", "A separate calculation of its harmonic spectrum, by frozen waves, found no imaginary mode at its own wavevectors."]}, "run_times": {"this_property": ["Drawing of randomly displaced supercells: 1 s on 4 vCPUs (AMD EPYC).", "r²SCAN single point, 94 runs: from 8 s (56 atoms, 4 k-points) to 32 s (70 atoms, 12 k-points) on 16 vCPUs (AMD EPYC), summing to 23 min.", "r²SCAN single point, 10 runs (42 atoms, 6 k-points): 21 to 23 s each on 4 vCPUs (AMD EPYC), summing to 3.6 min.", "r²SCAN DFPT permittivity and Born charges with their ground state (14 atoms, 54 k-points, further k-points of its own for the field's response): 25 s on 16 vCPUs (AMD EPYC).", "phono3py and FourPhonon, phonon Boltzmann transport with three-phonon scattering and randomly sampled four-phonon processes, after a fit of force constants to given forces (14 atoms, 525 three-phonon q-points): 5.0 min on 16 vCPUs (AMD EPYC).", "Together these used 7.9 vCPU-hours."]}}